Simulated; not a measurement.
{"formula": "SrSe", "space_group": "Fm-3m", "property": "point defect", "of": {"defect": "La on Sr's site"}, "method": {"name": "r²SCAN+rVV10 supercell at one k-point, searched from several starting structures in PBEsol, corrected for its size, and set against HSE06's band edges", "program": "VASP 6.6.1, with our DFT code for the band edges and the permittivity, and pydefect 0.10.1 for the correction"}, "notes": ["Charges from +1 to −3 were calculated, in a supercell of 54 atoms whose images lie 13.2 Å apart. There, at one mean-value k-point, away from Γ, VASP relaxed 18 defect structures with PBEsol, and then, with r²SCAN+rVV10, the best at each charge that the defect held. A relaxation stops, often at its first step in the second functional, once it is predicted to gain under 4 meV more in the first or 8 meV in the second, and that gain is counted. One that runs out of steps may have up to 50 meV left. The size correction (after Kumagai and Oba) uses a static permittivity of 10.2.", "The remaining notes are on the crystal's structure and ground state.", "The gap in r²SCAN+rVV10 is typically 20 to 30% too narrow, by our tests."], "caution": "Some of these results are doubtful; see the notes after them.", "values": {"host_band_gap_eV": 3.06, "stable_charges": [1, 0], "further_charges_may_be_stable": true, "transition_levels": [{"charges": "+1/0", "above_valence_band_eV": 3.02, "below_conduction_band_eV": 0.05, "kind": "shallow donor"}], "formation_energy_with_fermi_level_at_valence_band_top_eV": {"+1": -2.36, "0": 0.66}, "formation_energy_with_fermi_level_in_mid_gap_eV": -0.82, "growth_for_these_energies": {"favours_the_defect": "most", "chemical_potentials_from_elements_at_0_K_eV": {"La": 0.0, "Sr": -0.23}, "in_equilibrium_with": ["solid LaSe from the Materials Project"]}}, "structure": {"cell": {"a": 6.243}, "sites": [["Sr", "4a", 0, 0, 0], ["Se", "4b", 0.5, 0.5, 0.5]], "relaxed_in": "r²SCAN+rVV10", "starting_structure": "a measured one from the Crystallography Open Database"}, "ground_state": {"method": "r²SCAN+rVV10", "program": "our DFT code", "energy_above_hull_meV_per_atom": 0, "magnetic_order": "none"}, "notes_on_the_results": {"notes": ["Aligned by the mean electrostatic potential, HSE06's valence-band top lies 0.32 eV below r²SCAN+rVV10's, and its conduction-band bottom 0.18 eV above r²SCAN+rVV10's, whose gap is 2.57 eV with the supercell's settings. Unless it is said below, a deep level stays put while those edges move, so its depth changes by that edge's shift.", "The level (+1/0) is shallow: no deeper state of its electron was found by a search that began in PBEsol, and a hydrogen-like model with a calculated band mass of 0.39 free-electron masses binds it by roughly 0.05 eV.", "At a charge of +1, it has 6 Se at 3.03 Å, where Sr had 6 Se at 3.12 Å.", "Where La has a partly filled d or f shell, its levels are less sure, since r²SCAN misplaces such a shell. At a charge of −1 the extra electrons spread widely from each of the search's usual starting structures that settled in PBEsol, whose conduction band lies too low. So three distorted starting structures were relaxed again at a k-point where that band lies 0.27 eV higher. None gave a settled structure with those electrons localised in the gap. A DX centre isn't ruled out.", "With the Fermi level at the valence-band top, the formation energy is 4.20 eV at a charge of −1, 7.85 eV at −2 and 11.93 eV at −3. By these runs those charges are never stable, and in a larger cell the defect may not keep them.", "With the Fermi level less than 2.36 eV above the valence-band top its energy is below zero, so it would form until it had pushed the Fermi level back.", "Only the nearest neighbours are listed, so longer bonds may be left out. HSE06 often makes so wide a gap too narrow, by a few tenths of an eV or, in the widest, by over 2 eV, so levels may lie further from one edge or both than is given, and one just inside the true gap may be missed. The edges' error also passes into the formation energies of charged states, and of those with a shallow or localised carrier."], "on_the_method": {"known_error": "Twenty donors' levels were 0.15 eV from measured ones on average, but the seven deeper than 0.1 eV were 0.4 off and the worst 1.4; formation energies were 0.5 eV off for Schottky and Frenkel pairs, nearly all in halides, and a like calculation of neutral oxygen vacancies was 0.8 eV off."}}, "run_times": {"this_property": ["Our DFT code, r²SCAN single point, 2 runs (2 atoms): 4 s (5×5×5 k-mesh) and 5 s (9×9×9 k-mesh) on 4 vCPUs (AMD EPYC).", "Our DFT code, r²SCAN single point with band energies, 2 runs (2 atoms, 5×5×5 k-mesh): 3 s (bands at 6 k-points) and 5 s (bands at 46 k-points) on 4 vCPUs (AMD EPYC).", "Our DFT code, HSE06 single point with band energies (2 atoms, 5×5×5 k-mesh, bands at 1 k-point): 9 s on 16 vCPUs (Intel Xeon).", "Our DFT code, r²SCAN single point with band energies (2 atoms, 7×7×7 k-mesh, bands at 4 k-points): 6 s on 4 vCPUs (Intel Xeon).", "Our DFT code, r²SCAN DFPT Γ-point phonons, permittivity and Born charges with their ground state (2 atoms, 5×5×5 k-mesh, further k-points of its own for the field's response): 25 s on 4 vCPUs (Intel Xeon).", "pydefect, finite-size charge corrections, 23 runs: 2 to 4 s each on 4 vCPUs (AMD EPYC), summing to 53 s.", "Its runs, timed or not, include those on the perfect crystal, and any on an element, but not those behind its hull of competing phases."]}}